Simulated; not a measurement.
{"formula": "Tb2Ti2O5S2", "space_group": "I4/mmm", "property": "band gap under pressure", "method": {"name": "r²SCAN, from cells of slightly less and more volume with the shape and atoms relaxed, at 0 K", "program": "our DFT code", "known_error": "In our tests of r²SCAN on nine mostly stiff crystals without moments, the gap's dE/d ln V was on average 1.0 eV from the measured one and its dE/dP 7 meV per GPa, though a soft crystal's error per GPa can be many times that; none of those tests used our PAW files with 4f in the core."}, "notes": ["With 4f held in the core, the band edges are those of the other electrons, and the real crystal may have a 4f level between them.", "The remaining notes are on the crystal's structure and ground state.", "Tb is calculated as trivalent, with its 4f electrons held in the core, so their moment and levels are left out. Its PAW file is pslibrary's, regenerated with an added f projector that was set by agreement with VASP.", "Tb's filled 4f level can really lie above the anions' bands, and narrow the gap greatly."], "caution": "Some of these results are doubtful; see the notes after them.", "values": {"gap_slope_with_pressure_meV_per_GPa": 0.7, "gap_slope_with_log_volume_eV": -0.1, "least_direct_gap_slope_with_log_volume_eV": -0.1, "hydrostatic_bulk_modulus_GPa": 143}, "structure": {"cell": {"a": 3.778, "c": 22.951}, "sites": [["Tb", "4e", 0, 0, 0.3339], ["Ti", "4e", 0, 0, 0.0783], ["O", "2a", 0, 0, 0], ["O", "8g", 0, 0.5, 0.099], ["S", "4e", 0, 0, 0.2046]], "relaxed_in": "r²SCAN", "starting_structure": "a measured one from the Crystallography Open Database"}, "ground_state": {"method": "r²SCAN", "program": "our DFT code", "energy_above_hull_meV_per_atom": 0, "band_gap_eV": 1.08, "magnetic_order_without_4f_moments": "none"}, "notes_on_the_results": {"notes": ["With 2% less and more volume (steps of 0.02 in ln V), and the shape and atoms relaxed, the pressure changes by +3.05 and −2.68 GPa, which is a bulk modulus of 143 GPa. Each 1% of volume changes a by 0.26% and c by 0.48%.", "The r²SCAN gap changes by +4 meV when squeezed and by +1 meV when stretched, so dE/d ln V is −0.10 eV and dE/dP is 0.7 meV per GPa. The two sides differ, so that slope is rough.", "The gap stays direct, so the least direct gap has nearly the same slope.", "A slope of under 1 eV in the volume is within the method's error, so even its sign is unsure.", "The remaining notes are on the crystal's structure and ground state.", "At its size, the gap in r²SCAN is typically 20 to 40% too narrow, by our tests, and can be under half the real one."]}, "run_times": {"this_property": ["Our DFT code, r²SCAN relaxation in a fixed cell, 7 runs (11 atoms, 256 k-points): from 10 s (2 steps) to 13 s (3 steps) on 16 vCPUs (AMD EPYC), summing to 79 s.", "Our DFT code, r²SCAN single point with band energies, 3 runs (11 atoms, bands at 29 k-points): from 9 s (72 k-points) to 9 s (49 k-points) on 4 vCPUs (AMD EPYC), summing to 27 s.", "Together these used 23 vCPU-minutes."]}}